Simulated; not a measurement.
{"formula": "Ca2IrGe2", "space_group": "C2/m", "property": "Mössbauer parameters", "of": {"nucleus": "193Ir"}, "method": {"name": "r²SCAN", "program": "dft", "known_error": "These runs use's own PAW data, which differ from the ground state's."}, "notes": ["Spin–orbit coupling is left out, which can move the gradients at and beside Ir. In our tests it moved some heavy elements' by next to nothing, and Bi's in Bi₂Se₃ by over half."], "structure": {"cell": {"a": 10.996, "b": 4.326, "c": 10.36, "beta": 119.57}, "sites": [["Ca", "4i", 0.0053, 0, 0.1761], ["Ca", "4i", 0.1838, 0, 0.6091], ["Ir", "4i", 0.2757, 0, 0.1288], ["Ge", "4i", 0.3481, 0, 0.937], ["Ge", "4i", 0.4935, 0, 0.6226]], "relaxed_in": "r²SCAN", "starting_structure": "a calculated one from the Open Quantum Materials Database"}, "values": {"sites": {"Ir": {"isomer_shift_mm_per_s": -0.09, "quadrupole_splitting_mm_per_s": -1.91, "Vzz_1e21_V_per_m2": -12.2, "asymmetry": 0.29, "Vzz_axis": "at 62° to its shortest bond (to Ge)"}}}, "ground_state": {"method": "r²SCAN", "program": "dft", "energy_above_hull_meV_per_atom": 0, "magnetic_order": "none"}, "notes_on_the_results": {"notes": ["The parameters are for atoms at rest. Velocities are for the γ ray of 73 keV. The splitting has the sign of eQVzz, for the ground level's tabulated quadrupole moment Q of +751 mb (Stone, IAEA, INDC(NDS)-0833, 2021).", "By Löwdin's projections in the DFT code, Ir's d orbitals hold 8.13 electrons, and dxy + dx²−y² − (dxz + dyz)/2 − dz² is −0.12, with z along the axis of Vzz. These counts move charge from anions to cations, so they compare only between sites with like neighbours, and to about 0.03 electron. A positive imbalance makes Vzz more positive, but uneven p orbitals, which aren't counted, often outweigh it.", "The isomer shift is against Ir metal, from the density at the nucleus by a straight line that is fitted to the measured shifts of 7 sites. So few sites make the known error itself unsure, and five of them are complex ions, which we calculated in salts of our own choice."]}, "run_times": {"this_property": ["r²SCAN single point with electric field gradients (10 atoms, 2,100 k-points): 1.7 min on 16 vCPUs (Intel Xeon).", "r²SCAN single point with electric field gradients on a coarser k-mesh as a check (10 atoms, 900 k-points): 1.7 min on 4 vCPUs (Intel Xeon).", "r²SCAN single point (10 atoms, 480 k-points): 18 s on 16 vCPUs (AMD EPYC).", "Together these used 39 vCPU-minutes."]}}